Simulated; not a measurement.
{"formula": "Mn2Te3Se", "space_group": "Pm", "property": "Bader charges", "method": {"name": "r²SCAN+rVV10, with Bader's analysis of the density", "program": "our DFT code", "known_error": "In our tests on over 100 crystals, our DFT code's and VASP's mean charges of an element differed by 0.01 e in the median, and by about 0.3 e at most, in perchlorates, where our DFT code's match a calculation with all the electrons."}, "notes": ["Sites are numbered by element in the order of the structure's list, and are given only where an element's atoms differ by 0.05 e or more.", "A Bader charge is not an oxidation state: in a salt it's usually smaller, and in an alloy it also counts how the atoms share the space.", "Our own script averages the atoms' charges, and gives any maximum of the density on a bond between two like atoms of a non-metal or metalloid to those atoms.", "Electrons between the atoms, as in an electride, count as an atom's unless the density has a maximum there.", "The values leave out spin–orbit coupling.", "The remaining notes are on the crystal's structure and ground state.", "Without a U, r²SCAN+rVV10 can turn an insulating sulfide or selenide with moments into a metal, as r²SCAN did GaV₄S₈ in our tests, though most such metals had no gap in HSE06 either.", "r²SCAN+rVV10 can give a metal moments that are too large, or that the real one lacks, and can choose the wrong order.", "r²SCAN's large moments on Mn made several metals' volumes over 5% too large in our tests."], "values": {"mean_charges_e": {"Mn": 0.93, "Te": -0.38, "Se": -0.72}, "charges_of_unlike_sites_e": {"Mn1": 0.96, "Mn2": 0.9}, "mean_basin_volumes_Å3": {"Mn": 11.8, "Te": 32.5, "Se": 28.1}}, "structure": {"cell": {"a": 5.896, "b": 3.817, "c": 6.643, "beta": 90.22}, "sites": [["Mn", "1a", 0, 0, 0], ["Mn", "1b", 0.0097, 0.5, 0.5256], ["Te", "1a", 0.2847, 0, 0.6792], ["Te", "1a", 0.7523, 0, 0.3467], ["Te", "1b", 0.2562, 0.5, 0.1822], ["Se", "1b", 0.7836, 0.5, 0.8429]], "relaxed_in": "r²SCAN+rVV10", "starting_structure": "a calculated one from the Open Quantum Materials Database"}, "ground_state": {"method": "r²SCAN+rVV10", "program": "our DFT code", "energy_above_hull_meV_per_atom": 42, "magnetic_order": "ferromagnetic"}, "run_times": {"this_property": ["Our DFT code, r²SCAN+rVV10 single point with Bader charges (6 atoms, 600 k-points, spin-polarised): 54 s on 16 vCPUs (AMD EPYC)."]}}